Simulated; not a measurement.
{"formula": "C14H13N3O6", "space_group": "P2_1", "property": "spin–orbit splittings at the band edges", "method": {"name": "r²SCAN with spin–orbit coupling", "program": "dft", "known_error": "In our tests on 11 semiconductors with no atom heavier than tellurium, r²SCAN's split-off energies were typically 5% under the measured ones (in Carrier and Wei, arXiv:cond-mat/0403409), while its gaps are usually too narrow, and its spin splittings have had only one test against measurement (Sakano et al., arXiv:1205.3005)."}, "notes": ["The bands, and so the gap, were made self-consistent with spin–orbit coupling, with no atom moved.", "Coordinates of k are in the reciprocal axes of the conventional cell.", "The remaining notes are on the crystal's structure and ground state.", "In a crystal of molecules, the gap in r²SCAN+rVV10 was typically 35 to 45% narrower than by G₀W₀ in our tests."], "caution": "The crystal's structure or ground state is in some doubt; see the notes after the results.", "structure": {"cell": {"a": 10.051, "b": 6.241, "c": 11.417, "beta": 104.91}, "sites": [["C", "2a", 0.1024, -0.0362, 0.4891], ["C", "2a", 0.1372, 0.1319, 0.4227], ["C", "2a", 0.1554, 0.2266, 0.9615], ["C", "2a", 0.1608, 0.9512, 0.6135], ["C", "2a", 0.2062, 0.4248, 0.9399], ["C", "2a", 0.2119, 0.1077, 0.0648], ["C", "2a", 0.2259, 0.2936, 0.4802], ["C", "2a", 0.2498, 0.4843, 0.4082], ["C", "2a", 0.2523, 0.1091, 0.6712], ["C", "2a", 0.283, 0.2812, 0.6053], ["C", "2a", 0.3191, 0.5, 0.0268], ["C", "2a", 0.324, 0.1898, 0.1512], ["C", "2a", 0.3784, 0.3878, 0.132], ["C", "2a", 0.3884, 0.0608, 0.2635], ["H", "2a", 0.03, 0.8429, 0.4435], ["H", "2a", 0.0936, 0.1391, 0.3253], ["H", "2a", 0.1355, 0.8188, 0.6654], ["H", "2a", 0.1622, 0.5138, 0.858], ["H", "2a", 0.1701, 0.9533, 0.0795], ["H", "2a", 0.2039, 0.4598, 0.3118], ["H", "2a", 0.2018, 0.627, 0.4344], ["H", "2a", 0.2991, 0.0994, 0.7678], ["H", "2a", 0.3512, 0.4069, 0.6516], ["H", "2a", 0.4015, 0.6753, 0.3729], ["H", "2a", 0.4452, 0.4106, 0.392], ["H", "2a", 0.4482, 0.567, 0.5149], ["H", "2a", 0.4684, 0.4512, 0.196], ["O", "2a", 0.008, 0.9505, 0.8792], ["O", "2a", 0.0212, 0.7581, 0.212], ["O", "2a", 0.3293, 0.7966, 0.909], ["O", "2a", 0.3488, 0.8728, 0.2675], ["O", "2a", 0.4791, 0.1574, 0.344], ["O", "2a", 0.4858, 0.7618, 0.0781], ["N", "2a", 0.0388, 0.139, 0.8697], ["N", "2a", 0.3828, 0.7007, 1.0032], ["N", "2a", 0.3978, 0.5375, 0.4241]], "relaxed_in": "r²SCAN+rVV10", "starting_structure": "a measured one from the Crystallography Open Database"}, "values": {"r²SCAN_gap_without_the_coupling_eV": 2.2, "r²SCAN_gap_with_the_coupling_eV": 2.2, "valence_top_at": "zone-boundary point k = (0.5, 0, 0)", "conduction_bottom_at": "zone-boundary point k = (0.5, 0, 0)", "valence_spin_splitting_meV": 0, "valence_spin_splitting_coefficient_α_eV_Å": "under 0.05", "conduction_spin_splitting_meV": 0, "conduction_spin_splitting_coefficient_α_eV_Å": "under 0.05"}, "ground_state": {"method": "r²SCAN+rVV10", "program": "dft", "energy_above_hull_meV_per_atom": 377, "magnetic_order": "none"}, "notes_on_the_results": {"notes": ["Without the coupling, neither edge is a threefold level that lies clear of the other bands, so no split-off energy is given.", "Spins at the valence edge: the band's two branches lie within 1 meV of each other. Near the zone-boundary point k = (0.5, 0, 0) they have no splitting that is linear in k, or one with a coefficient under 0.05 eV Å.", "Spins at the conduction edge: the band's two branches lie within 1 meV of each other. Near the zone-boundary point k = (0.5, 0, 0) they have no splitting that is linear in k, or one with a coefficient under 0.05 eV Å.", "The remaining notes are on the crystal's structure and ground state.", "Its volume ends 9% smaller and its cell's a ends 8% shorter than in the measured structure from which it began. The calculation leaves out thermal and zero-point expansion."]}, "run_times": {"this_property": ["r²SCAN single point, 2 runs (72 atoms): 13 s (18 k-points) and 37 s (60 k-points) on 16 vCPUs (Intel Xeon).", "r²SCAN single point with band energies, 2 runs (72 atoms, 18 k-points): 24 s (bands at 24 k-points) and 42 s (bands at 47 k-points) on 16 vCPUs.", "r²SCAN+SOC single point with band energies (72 atoms, 18 k-points, with a search for the band edges over many further k-points): 2.2 min on 16 vCPUs (AMD EPYC).", "Together these used 66 vCPU-minutes."]}}